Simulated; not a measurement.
{"formula": "Y2GeNbN5", "space_group": "Cmc2_1", "property": "Seebeck coefficient against doping and temperature", "of": {"carriers": "holes"}, "method": {"name": "Boltzmann equation at a constant relaxation time, on HSE06's bands with spin–orbit coupling, as our own script fitted them to its levels and r²SCAN's", "program": "The DFT code and BoltzTraP2 26.3.1", "known_error": "In our tests on 16 doped crystals with gaps under 1 eV in r²SCAN, it missed 66 measured coefficients by 20 μV/K in the median, and nine in ten by under 70. Our checks add no k-points between the lines that a note describes, so a value can occasionally be off by several times what they show, above all where many bands cross near an edge, as in a supercell."}, "notes": ["Each mass is that of one parabolic band with as many holes and the same conductivity or Seebeck coefficient.", "The values without an axis are for grains of all orientations side by side.", "While one sign of carrier conducts, the coefficient depends on how the relaxation time changes with energy, and not on its length. The second set of values has scattering in proportion to the density of states, which in doped crystals missed measurements by more, nearly always falling short, and sometimes had the wrong sign.", "Doping only moves the Fermi level in the static crystal's bands, which is crude at 10²¹ per cm³. Phonon drag and polarons are left out, and whether the crystal can be so doped or so heated isn't calculated."], "caution": "Some of these results are doubtful; see the notes after them.", "structure": {"cell": {"a": 3.164, "b": 13.64, "c": 10.087}, "sites": [["Y", "4a", 0, 0.1174, 0], ["Y", "4a", 0, 0.1293, 0.4321], ["Ge", "4a", 0, 0.491, 0.2377], ["Nb", "4a", 0, 0.2259, 0.7073], ["N", "4a", 0, 0.057, 0.6644], ["N", "4a", 0, 0.2855, 0.0688], ["N", "4a", 0, 0.2965, 0.3428], ["N", "4a", 0, 0.3704, 0.7026], ["N", "4a", 0, 0.4995, 0.4202]], "relaxed_in": "r²SCAN", "starting_structure": "a calculated one from the Alexandria database"}, "values": {"net_doping_per_cm3": [1e+18, 1e+19, 1e+20, 1e+21], "seebeck_coefficient_microvolt_per_K": {"300 K": [474, 280, 116, 45], "600 K": [583, 386, 204, 84], "900 K": [630, 459, 270, 121]}, "seebeck_coefficient_with_scattering_by_density_of_states_microvolt_per_K": {"300 K": [419, 226, 69, -2], "600 K": [508, 312, 127, 3], "900 K": [511, 369, 178, 25]}, "seebeck_coefficient_by_axis_microvolt_per_K": {"a": {"300 K": [476, 281, 114, 47], "600 K": [580, 383, 200, 93], "900 K": [610, 462, 274, 139]}, "b": {"300 K": [485, 291, 133, 59], "600 K": [624, 427, 248, 99], "900 K": [682, 497, 305, 127]}, "c": {"300 K": [469, 275, 110, 32], "600 K": [569, 372, 188, 63], "900 K": [620, 437, 246, 96]}}, "conductivity_over_relaxation_time_1e18_per_ohm_m_s": {"300 K": [0.035, 0.34, 3.1, 22], "600 K": [0.03, 0.29, 2.8, 19], "900 K": [0.025, 0.24, 2.3, 17]}, "conductivity_over_relaxation_time_by_axis_1e18_per_ohm_m_s": {"a": {"300 K": [0.038, 0.38, 3.5, 21], "600 K": [0.033, 0.32, 3.0, 20], "900 K": [0.027, 0.26, 2.5, 19]}, "b": {"300 K": [0.015, 0.15, 1.5, 21], "600 K": [0.016, 0.16, 1.6, 18], "900 K": [0.016, 0.16, 1.6, 15]}, "c": {"300 K": [0.05, 0.49, 4.4, 23], "600 K": [0.04, 0.4, 3.7, 20], "900 K": [0.031, 0.3, 2.8, 17]}}, "undoped_seebeck_coefficient_microvolt_per_K": {"600 K": -333, "900 K": -274}, "undoped_seebeck_coefficient_with_scattering_by_density_of_states_microvolt_per_K": {"600 K": -621, "900 K": -480}, "undoped_seebeck_coefficient_by_axis_microvolt_per_K": {"a": {"600 K": -608, "900 K": -463}, "b": {"600 K": -66, "900 K": 58}, "c": {"600 K": null, "900 K": -44}}, "undoped_conductivity_over_relaxation_time_1e18_per_ohm_m_s": {"600 K": 0.00011, "900 K": 0.0068}, "undoped_conductivity_over_relaxation_time_by_axis_1e18_per_ohm_m_s": {"a": {"600 K": 0.00018, "900 K": 0.012}, "b": {"600 K": 4.3e-05, "900 K": 0.0028}, "c": {"600 K": 9.2e-05, "900 K": 0.0057}}, "undoped_carriers_of_each_sign_per_cm3": {"600 K": 1200000000000000.0, "900 K": 8.7e+16}, "fermi_level_below_the_valence_band_top_eV": {"300 K": [-0.08, -0.01, 0.08, 0.28], "600 K": [-0.22, -0.1, 0.04, 0.25], "900 K": [-0.39, -0.21, -0.02, 0.22]}, "conductivity_mass_in_electron_masses": {"300 K": [0.82, 0.83, 0.9, 1.3], "600 K": [0.95, 0.96, 1.0, 1.5], "900 K": [1.2, 1.2, 1.2, 1.7]}, "seebeck_mass_in_electron_masses": {"300 K": [0.86, 0.86, 0.92, 1.5], "600 K": [1.0, 1.0, 1.1, 1.5], "900 K": [1.2, 1.2, 1.2, 1.5]}, "highest_power_factor_over_relaxation_time_1e10_W_per_m_K2_s": {"300 K": 4.9, "600 K": 15, "900 K": 25}, "doping_at_that_power_factor_per_cm3": {"300 K": 6e+20, "600 K": 6e+20, "900 K": 7e+20}, "seebeck_coefficient_at_that_power_factor_microvolt_per_K": {"300 K": 57, "600 K": 108, "900 K": 140}, "with_a_coefficient_of_at_least_100_microvolt_per_K": {"highest_power_factor_over_relaxation_time_1e10_W_per_m_K2_s": {"300 K": 4.2}, "doping_at_that_power_factor_per_cm3": {"300 K": 8e+19}, "seebeck_coefficient_at_that_power_factor_microvolt_per_K": {"300 K": 126}}, "gap_of_these_bands_eV": 1.09}, "ground_state": {"method": "r²SCAN", "program": "dft", "energy_above_hull_meV_per_atom": 4, "magnetic_order": "none"}, "notes_on_the_results": {"notes": ["The bands are r²SCAN's, corrected by a fit to HSE06's own levels at 39 k-points. Near the edges the fit misses a point that is left out of it by about 2 meV, on average.", "The bands have a gap of 1.09 eV, against a gap of 0.59 eV in r²SCAN with spin–orbit coupling.", "Within 0.3 eV of their top, the valence bands have maxima at Γ (one valley) and at a point near k = (0.06, 0.01, 0) (2 valleys, 0.18 eV lower). Here k is in the reciprocal axes of the conventional cell. Valleys with a barrier of under 15 meV between them count as one. Where two bands cross, the interpolation can make the crossing look like a valley.", "The sums count the calculated bands' states within 1.2 eV of the band edges, with BoltzTraP2's limit on the Fermi function's argument (fd._FD_XMAX) set to 60. For the second set, our script finds the mean squared velocity at each energy in bins of 0.005 meV, on up to eight randomly shifted k-meshes.", "BoltzTraP2 interpolated the bands from 748 k-points that symmetry leaves distinct, and misses further points near the edges by about 1 meV. The crystal's lattice planes lie up to 10.1 Å apart, so each k-point near a band edge was put on a line of 16 across the zone, at right angles to those planes. As a check, the sums were repeated with lines of half as many, and with a Fourier series that is smoother from one line to the next, each time with other random shifts. That changes the given tables of Seebeck coefficients and conductivities by 5% or less, with a coefficient's size taken as at least 86 μV/K and at most 500. Any that it changes by over 5%, or doesn't give, is null, as is an axis's coefficient wherever its conductivity is. So is any mass or power factor that rests on one, or itself changes by over 10%, or whose best doping isn't settled.", "The undoped crystal's own electrons and holes change the coefficient by 10 μV/K or more up to 10¹⁸ per cm³ at 900 K, and the second set's often at heavier doping and lower temperature too. Those values hang on the gap, and on giving electrons and holes the same relaxation time.", "The undoped values hang on the gap, and the coefficient above all on the assumption that electrons and holes have the same relaxation time. At 600 and 900 K they hold only for a perfect crystal, since a real one's defects can outnumber so few carriers. At 300 K so few carriers cross the gap that they aren't given.", "The highest power factor is sought among the dopings of 10¹⁷ to 10²¹ per cm³ that give the coefficient the carriers' own sign, and leave the Fermi level within 0.5 eV of the gap. At 300 K its coefficient is under 100 μV/K in size, so the carriers' own conduction of heat would leave a poor thermoelectric.", "The remaining notes are on the crystal's structure and ground state.", "At its size, the gap in r²SCAN is typically 20 to 40% too narrow, by our tests, and can be under half the real one."]}, "run_times": {"this_property": ["r²SCAN+SOC single point with band energies, 5 runs (18 atoms, 120 k-points): from 25 s (bands at 9 k-points) to 2.0 min (bands at 97 k-points) on 16 vCPUs (Intel Xeon), summing to 5.3 min.", "Gaussian-process model of a hybrid's correction to the bands, 3 runs: 2 s each on 4 vCPUs (AMD EPYC), summing to 6 s.", "HSE06+SOC single point with band energies, 2 runs (18 atoms, 20 k-points, light settings): 4.1 min (bands at 18 k-points) and 4.7 min (bands at 12 k-points) on 16 vCPUs (Intel Xeon).", "r²SCAN+SOC single point with band energies, 6 runs (18 atoms, 120 k-points): from 77 s to 2.9 min (both of those: bands at 90 k-points) on 16 vCPUs (Intel Xeon), summing to 12 min.", "BoltzTraP2, band interpolation and Boltzmann transport, 3 runs (18 atoms, 18 bands): from 33 s to 37 s (both of those: 748 irreducible k-points) on 4 vCPUs (AMD EPYC), summing to 1.7 min.", "BoltzTraP2, band interpolation and search for valleys (18 atoms, 18 bands, 215 irreducible k-points): 5 s on 4 vCPUs (AMD EPYC).", "Together these used 7.0 vCPU-hours."]}}